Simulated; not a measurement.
{"formula": "YPt2B", "space_group": "P6_222", "property": "Bader charges", "method": {"name": "r²SCAN, with Bader's analysis of the density", "program": "our DFT code", "known_error": "In our tests on over 100 crystals, our DFT code's and VASP's mean charges of an element differed by 0.01 e in the median, and by about 0.3 e at most, in perchlorates, where our DFT code's match a calculation with all the electrons."}, "notes": ["A Bader charge is not an oxidation state: in a salt it's usually smaller, and in an alloy it also counts how the atoms share the space.", "Our own script averages the atoms' charges, and gives any maximum of the density on a bond between two like atoms of a non-metal or metalloid to those atoms.", "Electrons between the atoms, as in an electride, count as an atom's unless the density has a maximum there.", "The values leave out spin–orbit coupling."], "values": {"mean_charges_e": {"Y": 1.86, "Pt": -1.07, "B": 0.29}, "mean_basin_volumes_Å3": {"Y": 14.0, "Pt": 22.0, "B": 7.1}}, "structure": {"cell": {"a": 5.322, "c": 7.963}, "sites": [["Y", "3c", 0.5, 0, 0], ["Pt", "6i", 0.1525, 0.305, 0], ["B", "3d", 0.5, 0, 0.5]], "relaxed_in": "r²SCAN", "starting_structure": "a calculated one from the Materials Project"}, "ground_state": {"method": "r²SCAN", "program": "our DFT code", "energy_above_hull_meV_per_atom": 0, "magnetic_order": "none"}, "run_times": {"this_property": ["Our DFT code, r²SCAN single point with Bader charges (12 atoms, 700 k-points): 31 s on 4 vCPUs (AMD EPYC)."]}}